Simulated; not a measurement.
{"material": "amorphous Mg₀.₈Hf₀.₂O₀.₈₇N₀.₂₂ on Ge", "family": "amorphous insulators on silicon, germanium and other cubic channels", "design": {"channel": "Ge", "host": "Mg", "guest": "Hf", "share": 0.2, "nitrogen": 0.2}, "what": "one periodic stack of amorphous Mg₀.₈Hf₀.₂O₀.₈₇N₀.₂₂ and Ge(001), with two interfaces", "formula": "Hf15Mg60Ge88N20O76", "method": "A stack is periodic, with two abrupt interfaces on Ge(001), and has no native oxide, interlayer, hydrogen or fixed charge. The insulator has just enough extra anions to take the electrons of the faces' cut bonds. The insulator was melted and quenched between the faces by the learned potential PET-MAD, with every mass set to 25 u, under restraints that keep the channel whole, its back bonds free of anions, the anions apart and the film unpolarised. Then r²SCAN relaxed it for up to about eight steps at one k-point, with the channel's inner planes held, and lined up the two sides by the potentials at their atoms. The insulator's edges are medians over 6 cells of the glass alone, which PET-MAD quenched and r²SCAN relaxed. They are from PBE0 with 1/ε∞ of exact exchange, in one snapshot of PET-MAD's zero-point and 300 K vibrations. The channel's edges are HSE06's at r²SCAN's lattice, with the valence edge raised as spin–orbit coupling raises r²SCAN's. The code is our DFT code, but for the channel's lattice and spin–orbit shift and the glass's ε∞, which are VASP's.", "check_against_measurements": {"summary": "This method failed its check, against internal photoemission from one group on 12 channels and photoemission from seven groups on silicon. Between channels, a change in the insulator's conduction edge over the channel's valence edge was 0.68 eV off (root mean square), where 0.5 was allowed and predicting no change gives 0.70. A change of insulator was 0.69 eV off for electrons, against 0.64, and 0.87 for holes, against 0.92. Without silica, both were about twice as far off as predicting no change. Against internal photoemission, the conduction edges of insulators other than silica lay 0.5 eV too low on silicon, on average, and 0.5 eV too high on germanium. Barriers for holes were 0.7 eV too high on average, and Al₂O₃'s and HfO₂'s on silicon 0.9 to 2.3 eV too high. Nine of the alloy channels weren't compared, SiGe among them. The channel's gap, which the barrier for electrons subtracts, is unchecked, as are the density, the permittivity and the bonds.", "properties": {}}, "caveats": ["The potential feels no long-range field, and it sets where the ions near the interface end up, and so the interface's dipole. Melting eight pairs again in r²SCAN moved their mean barriers by up to 0.7 eV, and the standard errors leave that out.", "A stack has a gap if r²SCAN gives it over 0.3 eV at its one k-point. The others are averaged in, and the mean is unsound if they are the majority.", "By our own rule, a cell is partly crystallised if its cations' strongest Bragg peak is over half a perfect crystal's. Glassy ones have 0.15 to 0.4 of it, and some lie between.", "The hybrid's gaps of these glasses can miss those of real films by about 2 eV either way. Silica's is 9.9 eV against a measured 8.9 (Afanas'ev and Stesmans, 2000)."], "this_stack": {"electron_barrier_ev": 1.623, "hole_barrier_ev": 1.994, "r2scan_gap_at_one_k_point_ev": 0.88}, "mean_of_all_stacks": {"electron_barrier_ev": 1.945, "hole_barrier_ev": 1.674, "percent_with_a_gap": 50.0}, "partly_crystallised": false, "strongest_bragg_peak_of_the_cations": 0.208, "mean_atom_of_the_channel_faces": {"bonds_to_insulator_anions": 2.0, "bonds_to_insulator_cations": 0.312, "bonds_along_the_face": 0.0, "share_with_under_four_bonds": 0.0}, "largest_force_left_ev_angstrom": 0.349, "quench_ps": 13.8, "structure_from_learned_potential": {"lattice_angstrom": [[11.361, 0.0, 0.0], [0.0, 11.361, 0.0], [0.0, 0.0, 32.572]], "sites_fractional": [["Ge", 0.018, 0.0155, 0.4298], ["Ge", 0.2242, 0.2255, 0.4389], ["Ge", 0.014, 0.5106, 0.4338], ["Ge", 0.2515, 0.7266, 0.44], ["Ge", 0.5203, 0.0066, 0.4392], ["Ge", 0.7439, 0.2373, 0.4425], ["Ge", 0.4972, 0.5078, 0.4343], ["Ge", 0.7066, 0.7054, 0.4384], ["Ge", 0.1242, 0.3696, 0.3912], ["Ge", 0.3753, 0.1211, 0.397], ["Ge", 0.1293, 0.8612, 0.3947], ["Ge", 0.3734, 0.6233, 0.389], ["Ge", 0.6223, 0.3677, 0.3963], ["Ge", 0.8728, 0.131, 0.3922], ["Ge", 0.6257, 0.8653, 0.3946], ["Ge", 0.8653, 0.6218, 0.3944], ["Ge", 0.998, 0.2499, 0.3479], ["Ge", 0.2498, 0.9954, 0.3514], ["Ge", 0.9959, 0.7467, 0.3505], ["Ge", 0.2486, 0.4962, 0.348], ["Ge", 0.4982, 0.2468, 0.351], ["Ge", 0.7492, 0.9974, 0.3505], ["Ge", 0.4987, 0.7512, 0.3485], ["Ge", 0.7465, 0.4928, 0.3505], ["Ge", 0.125, 0.125, 0.3052], ["Ge", 0.375, 0.375, 0.3052], ["Ge", 0.125, 0.625, 0.3052], ["Ge", 0.375, 0.875, 0.3052], ["Ge", 0.625, 0.125, 0.3052], ["Ge", 0.875, 0.375, 0.3052], ["Ge", 0.625, 0.625, 0.3052], ["Ge", 0.875, 0.875, 0.3052], ["Ge", 0.0, 0.0, 0.2616], ["Ge", 0.25, 0.25, 0.2616], ["Ge", 0.0, 0.5, 0.2616], ["Ge", 0.25, 0.75, 0.2616], ["Ge", 0.5, 0.0, 0.2616], ["Ge", 0.75, 0.25, 0.2616], ["Ge", 0.5, 0.5, 0.2616], ["Ge", 0.75, 0.75, 0.2616], ["Ge", 0.125, 0.375, 0.218], ["Ge", 0.375, 0.125, 0.218], ["Ge", 0.125, 0.875, 0.218], ["Ge", 0.375, 0.625, 0.218], ["Ge", 0.625, 0.375, 0.218], ["Ge", 0.875, 0.125, 0.218], ["Ge", 0.625, 0.875, 0.218], ["Ge", 0.875, 0.625, 0.218], ["Ge", 0.0, 0.25, 0.1744], ["Ge", 0.25, 0.0, 0.1744], ["Ge", 0.0, 0.75, 0.1744], ["Ge", 0.25, 0.5, 0.1744], ["Ge", 0.5, 0.25, 0.1744], ["Ge", 0.75, 0.0, 0.1744], ["Ge", 0.5, 0.75, 0.1744], ["Ge", 0.75, 0.5, 0.1744], ["Ge", 0.125, 0.125, 0.1308], ["Ge", 0.375, 0.375, 0.1308], ["Ge", 0.125, 0.625, 0.1308], ["Ge", 0.375, 0.875, 0.1308], ["Ge", 0.625, 0.125, 0.1308], ["Ge", 0.875, 0.375, 0.1308], ["Ge", 0.625, 0.625, 0.1308], ["Ge", 0.875, 0.875, 0.1308], ["Ge", 0.0014, 0.9993, 0.0841], ["Ge", 0.2485, 0.2534, 0.087], ["Ge", 0.9967, 0.5078, 0.086], ["Ge", 0.2469, 0.7561, 0.0865], ["Ge", 0.5092, 0.9942, 0.0878], ["Ge", 0.7572, 0.2455, 0.0889], ["Ge", 0.4927, 0.5077, 0.0858], ["Ge", 0.7482, 0.7547, 0.083], ["Ge", 0.1313, 0.3894, 0.044], ["Ge", 0.3861, 0.1267, 0.0497], ["Ge", 0.1336, 0.8818, 0.0387], ["Ge", 0.3679, 0.6392, 0.0402], ["Ge", 0.631, 0.3765, 0.0513], ["Ge", 0.8888, 0.1399, 0.0409], ["Ge", 0.6271, 0.8832, 0.0358], ["Ge", 0.8767, 0.6343, 0.0384], ["Ge", 0.9906, 0.2991, 0.9968], ["Ge", 0.285, 0.0099, 0.9998], ["Ge", 0.0338, 0.7302, 0.9923], ["Ge", 0.2322, 0.5241, 0.9943], ["Ge", 0.5258, 0.2383, 0.0085], ["Ge", 0.7469, 0.0391, 0.9954], ["Ge", 0.4606, 0.7908, 0.994], ["Ge", 0.7574, 0.478, 0.0043], ["Mg", 0.0352, 0.8532, 0.664], ["Mg", 0.7887, 0.512, 0.6039], ["O", 0.2367, 0.2903, 0.4895], ["O", 0.3079, 0.1595, 0.8062], ["O", 0.9505, 0.8467, 0.7733], ["O", 0.6492, 0.533, 0.9687], ["O", 0.927, 0.4036, 0.8777], ["O", 0.702, 0.9985, 0.8582], ["Mg", 0.8616, 0.8985, 0.7251], ["Hf", 0.0846, 0.0407, 0.6011], ["Mg", 0.2735, 0.2582, 0.6264], ["O", 0.5891, 0.4792, 0.8924], ["O", 0.5141, 0.7209, 0.9482], ["O", 0.7318, 0.2617, 0.8982], ["Mg", 0.0401, 0.5847, 0.6508], ["Mg", 0.3145, 0.4621, 0.6803], ["N", 0.7349, 0.0102, 0.7171], ["O", 0.4746, 0.6628, 0.7903], ["Mg", 0.8653, 0.8682, 0.5105], ["Hf", 0.7474, 0.4159, 0.8652], ["Mg", 0.3654, 0.0059, 0.7753], ["O", 0.835, 0.0906, 0.7956], ["Mg", 0.618, 0.3959, 0.5509], ["O", 0.6674, 0.3495, 0.6076], ["O", 0.777, 0.5878, 0.7186], ["Mg", 0.8763, 0.3927, 0.5199], ["Hf", 0.1996, 0.5835, 0.9059], ["Mg", 0.7812, 0.9923, 0.6027], ["N", 0.3048, 0.4721, 0.9475], ["O", 0.2646, 0.3179, 0.5709], ["Mg", 0.9291, 0.7324, 0.9049], ["Mg", 0.443, 0.8494, 0.5248], ["Mg", 0.786, 0.1504, 0.852], ["O", 0.6347, 0.1164, 0.4523], ["Mg", 0.2052, 0.8437, 0.9332], ["Mg", 0.9254, 0.6631, 0.7403], ["Mg", 0.7828, 0.6605, 0.8299], ["Mg", 0.2052, 0.4649, 0.4836], ["N", 0.457, 0.4794, 0.5613], ["Hf", 0.2786, 0.831, 0.6086], ["O", 0.1405, 0.6033, 0.452], ["O", 0.5959, 0.7407, 0.7067], ["O", 0.237, 0.2332, 0.8883], ["Mg", 0.4897, 0.4642, 0.9451], ["Hf", 0.3678, 0.2717, 0.8477], ["Mg", 0.7835, 0.9256, 0.9035], ["O", 0.3066, 0.683, 0.5758], ["Hf", 0.7464, 0.7156, 0.6603], ["O", 0.1782, 0.8795, 0.8007], ["O", 0.8975, 0.7673, 0.6908], ["O", 0.1783, 0.4584, 0.6367], ["O", 0.5342, 0.2379, 0.5414], ["Mg", 0.8723, 0.2137, 0.9303], ["O", 0.8211, 0.3251, 0.7371], ["Mg", 0.584, 0.2098, 0.9228], ["O", 0.1916, 0.9721, 0.8927], ["Mg", 0.427, 0.6923, 0.6886], ["O", 0.1846, 0.5243, 0.5381], ["Mg", 0.5052, 0.6418, 0.5945], ["Mg", 0.4049, 0.478, 0.7642], ["Mg", 0.5377, 0.2242, 0.6045], ["O", 0.1347, 0.1019, 0.4537], ["Hf", 0.635, 0.6305, 0.7541], ["Mg", 0.5691, 0.914, 0.7268], ["N", 0.0519, 0.2919, 0.944], ["N", 0.5977, 0.6049, 0.4621], ["N", 0.3078, 0.7559, 0.4903], ["Mg", 0.1209, 0.2697, 0.54], ["O", 0.582, 0.7104, 0.8685], ["O", 0.6261, 0.1384, 0.9805], ["Hf", 0.2922, 0.5033, 0.5866], ["O", 0.4138, 0.9079, 0.5788], ["O", 0.8167, 0.0465, 0.9459], ["Mg", 0.0255, 0.9907, 0.8852], ["Mg", 0.4454, 0.7873, 0.8978], ["O", 0.9602, 0.9801, 0.479], ["O", 0.7747, 0.7785, 0.9329], ["N", 0.0353, 0.1726, 0.7391], ["Hf", 0.4281, 0.2097, 0.7094], ["O", 0.0596, 0.1051, 0.5431], ["N", 0.7774, 0.2436, 0.4972], ["O", 0.8036, 0.5892, 0.8859], ["O", 0.2644, 0.124, 0.9634], ["N", 0.776, 0.0087, 0.5397], ["O", 0.4324, 0.902, 0.8516], ["O", 0.1135, 0.7316, 0.6289], ["N", 0.8581, 0.3818, 0.9761], ["Mg", 0.6709, 0.1019, 0.764], ["Mg", 0.5385, 0.0346, 0.8458], ["N", 0.4697, 0.1634, 0.8794], ["Mg", 0.9692, 0.461, 0.9344], ["Mg", 0.3412, 0.9537, 0.6905], ["Mg", 0.3173, 0.0827, 0.9073], ["O", 0.4098, 0.5639, 0.643], ["Mg", 0.2392, 0.2919, 0.9473], ["O", 0.959, 0.3159, 0.5668], ["Hf", 0.6651, 0.6512, 0.9203], ["Mg", 0.0523, 0.5105, 0.8285], ["O", 0.6906, 0.8566, 0.6316], ["O", 0.0232, 0.5454, 0.7104], ["O", 0.5146, 0.9831, 0.4941], ["Mg", 0.8766, 0.4484, 0.7013], ["Mg", 0.1704, 0.6944, 0.528], ["O", 0.0191, 0.7912, 0.5315], ["Mg", 0.1032, 0.9489, 0.516], ["O", 0.9004, 0.4166, 0.6424], ["O", 0.4285, 0.4195, 0.8217], ["Mg", 0.9812, 0.7663, 0.5895], ["O", 0.7071, 0.774, 0.7919], ["O", 0.5639, 0.2323, 0.7478], ["O", 0.1946, 0.9538, 0.6504], ["N", 0.4312, 0.2967, 0.6531], ["O", 0.4955, 0.0473, 0.6867], ["Hf", 0.0698, 0.2889, 0.8723], ["O", 0.6474, 0.5901, 0.6304], ["O", 0.6841, 0.523, 0.8115], ["N", 0.1164, 0.1864, 0.635], ["N", 0.1011, 0.5966, 0.9656], ["O", 0.0316, 0.8187, 0.9462], ["Hf", 0.1932, 0.2362, 0.7635], ["N", 0.2848, 0.3627, 0.7343], ["O", 0.8214, 0.1318, 0.6427], ["O", 0.5588, 0.4819, 0.7369], ["O", 0.8778, 0.655, 0.6189], ["O", 0.9532, 0.1469, 0.8774], ["Mg", 0.9025, 0.1192, 0.5183], ["O", 0.1612, 0.6311, 0.7921], ["Mg", 0.3085, 0.7243, 0.7692], ["Mg", 0.8242, 0.2764, 0.6135], ["Mg", 0.5294, 0.9257, 0.6209], ["O", 0.316, 0.6006, 0.7238], ["O", 0.7562, 0.5004, 0.5433], ["O", 0.5444, 0.7149, 0.5417], ["O", 0.5456, 0.9907, 0.7853], ["Mg", 0.1655, 0.5269, 0.7428], ["Hf", 0.6416, 0.1048, 0.5185], ["Mg", 0.0472, 0.3451, 0.6213], ["Mg", 0.6653, 0.3662, 0.7666], ["O", 0.6105, 0.0738, 0.608], ["N", 0.9255, 0.859, 0.8601], ["Mg", 0.5226, 0.5566, 0.8401], ["Mg", 0.6635, 0.0806, 0.6669], ["N", 0.3559, 0.8932, 0.9686], ["O", 0.3931, 0.4664, 0.4749], ["O", 0.4814, 0.3007, 0.9613], ["Mg", 0.6827, 0.6406, 0.519], ["Mg", 0.2667, 0.872, 0.8523], ["Mg", 0.072, 0.9736, 0.7609], ["Mg", 0.1347, 0.0969, 0.6885], ["N", 0.282, 0.1019, 0.7262], ["Mg", 0.5446, 0.4451, 0.6403], ["O", 0.1701, 0.4459, 0.8691], ["Mg", 0.4329, 0.6083, 0.5123], ["Mg", 0.5474, 0.813, 0.8161], ["O", 0.1859, 0.9291, 0.568], ["O", 0.4061, 0.8275, 0.6531], ["O", 0.3831, 0.8593, 0.7399], ["O", 0.0099, 0.9752, 0.7041], ["Mg", 0.8895, 0.111, 0.6971], ["Hf", 0.9184, 0.2434, 0.7792], ["Mg", 0.3883, 0.3321, 0.5259], ["N", 0.2825, 0.7293, 0.8916], ["N", 0.065, 0.317, 0.8084], ["Mg", 0.8125, 0.9189, 0.8136], ["O", 0.9534, 0.9278, 0.6132], ["O", 0.7731, 0.7504, 0.4851], ["O", 0.0485, 0.6433, 0.8734], ["Hf", 0.0398, 0.7592, 0.82], ["O", 0.7596, 0.3002, 0.8176], ["O", 0.0027, 0.4308, 0.4803], ["O", 0.931, 0.6234, 0.8009]]}, "structure_after_r2scan": {"lattice_angstrom": [[11.361, 0.0, 0.0], [0.0, 11.361, 0.0], [0.0, 0.0, 32.572]], "sites_fractional": [["Ge", 0.0161, 0.0154, 0.4287], ["Ge", 0.2208, 0.2289, 0.4363], ["Ge", 0.0113, 0.511, 0.4331], ["Ge", 0.2498, 0.7265, 0.4397], ["Ge", 0.518, 0.0082, 0.4385], ["Ge", 0.7421, 0.2347, 0.4415], ["Ge", 0.4993, 0.5095, 0.4313], ["Ge", 0.706, 0.7072, 0.4376], ["Ge", 0.1213, 0.373, 0.3899], ["Ge", 0.3736, 0.1226, 0.3966], ["Ge", 0.1288, 0.8622, 0.3948], ["Ge", 0.3728, 0.6256, 0.3882], ["Ge", 0.6232, 0.367, 0.3957], ["Ge", 0.8711, 0.1297, 0.3916], ["Ge", 0.6229, 0.8666, 0.3946], ["Ge", 0.864, 0.6235, 0.3941], ["Ge", 0.9971, 0.2489, 0.3472], ["Ge", 0.2493, 0.9957, 0.3508], ["Ge", 0.9963, 0.7469, 0.35], ["Ge", 0.249, 0.4974, 0.3472], ["Ge", 0.4988, 0.2464, 0.3503], ["Ge", 0.7476, 0.9967, 0.3498], ["Ge", 0.4988, 0.7518, 0.3475], ["Ge", 0.747, 0.4932, 0.3498], ["Ge", 0.125, 0.125, 0.3052], ["Ge", 0.375, 0.375, 0.3052], ["Ge", 0.125, 0.625, 0.3052], ["Ge", 0.375, 0.875, 0.3052], ["Ge", 0.625, 0.125, 0.3052], ["Ge", 0.875, 0.375, 0.3052], ["Ge", 0.625, 0.625, 0.3052], ["Ge", 0.875, 0.875, 0.3052], ["Ge", 0.0, 0.0, 0.2616], ["Ge", 0.25, 0.25, 0.2616], ["Ge", 0.0, 0.5, 0.2616], ["Ge", 0.25, 0.75, 0.2616], ["Ge", 0.5, 0.0, 0.2616], ["Ge", 0.75, 0.25, 0.2616], ["Ge", 0.5, 0.5, 0.2616], ["Ge", 0.75, 0.75, 0.2616], ["Ge", 0.125, 0.375, 0.218], ["Ge", 0.375, 0.125, 0.218], ["Ge", 0.125, 0.875, 0.218], ["Ge", 0.375, 0.625, 0.218], ["Ge", 0.625, 0.375, 0.218], ["Ge", 0.875, 0.125, 0.218], ["Ge", 0.625, 0.875, 0.218], ["Ge", 0.875, 0.625, 0.218], ["Ge", 0.0, 0.25, 0.1744], ["Ge", 0.25, 0.0, 0.1744], ["Ge", 0.0, 0.75, 0.1744], ["Ge", 0.25, 0.5, 0.1744], ["Ge", 0.5, 0.25, 0.1744], ["Ge", 0.75, 0.0, 0.1744], ["Ge", 0.5, 0.75, 0.1744], ["Ge", 0.75, 0.5, 0.1744], ["Ge", 0.125, 0.125, 0.1308], ["Ge", 0.375, 0.375, 0.1308], ["Ge", 0.125, 0.625, 0.1308], ["Ge", 0.375, 0.875, 0.1308], ["Ge", 0.625, 0.125, 0.1308], ["Ge", 0.875, 0.375, 0.1308], ["Ge", 0.625, 0.625, 0.1308], ["Ge", 0.875, 0.875, 0.1308], ["Ge", 0.9974, 0.0055, 0.0852], ["Ge", 0.2457, 0.2535, 0.0869], ["Ge", 0.9948, 0.5064, 0.0857], ["Ge", 0.2501, 0.7539, 0.087], ["Ge", 0.5087, 0.994, 0.0883], ["Ge", 0.756, 0.246, 0.0884], ["Ge", 0.4964, 0.5055, 0.0871], ["Ge", 0.7472, 0.7537, 0.0838], ["Ge", 0.1279, 0.3892, 0.0423], ["Ge", 0.3811, 0.1227, 0.0503], ["Ge", 0.1298, 0.8849, 0.0433], ["Ge", 0.3791, 0.6374, 0.0415], ["Ge", 0.6259, 0.3724, 0.0498], ["Ge", 0.8889, 0.1463, 0.0387], ["Ge", 0.6236, 0.8791, 0.0361], ["Ge", 0.8716, 0.6327, 0.0383], ["Ge", 0.9813, 0.3188, 0.9909], ["Ge", 0.2755, 0.0044, 0.0022], ["Ge", 0.0382, 0.7348, 0.9988], ["Ge", 0.2449, 0.5247, 0.9984], ["Ge", 0.5212, 0.2284, 0.0084], ["Ge", 0.745, 0.0319, 0.9983], ["Ge", 0.4574, 0.7918, 0.9926], ["Ge", 0.7462, 0.4805, 0.003], ["Mg", 0.0314, 0.8538, 0.6645], ["Mg", 0.7825, 0.5087, 0.6039], ["O", 0.2368, 0.2902, 0.4871], ["O", 0.3036, 0.1485, 0.8072], ["O", 0.9381, 0.8232, 0.7703], ["O", 0.6307, 0.5192, 0.9658], ["O", 0.9062, 0.3703, 0.8621], ["O", 0.7086, 0.9722, 0.8553], ["Mg", 0.8541, 0.8949, 0.7225], ["Hf", 0.0804, 0.0388, 0.6004], ["Mg", 0.2734, 0.2448, 0.6224], ["O", 0.562, 0.4183, 0.8868], ["O", 0.5112, 0.7256, 0.946], ["O", 0.7374, 0.2269, 0.8968], ["Mg", 0.0409, 0.5798, 0.6497], ["Mg", 0.3048, 0.4517, 0.6765], ["N", 0.7329, 0.0156, 0.7241], ["O", 0.4747, 0.6319, 0.7871], ["Mg", 0.8644, 0.867, 0.5098], ["Hf", 0.7206, 0.3687, 0.859], ["Mg", 0.3634, 0.0067, 0.7756], ["O", 0.8997, 0.0605, 0.8008], ["Mg", 0.6116, 0.3959, 0.5523], ["O", 0.6655, 0.3515, 0.6094], ["O", 0.7802, 0.5786, 0.7181], ["Mg", 0.8703, 0.3905, 0.5193], ["Hf", 0.182, 0.5663, 0.9113], ["Mg", 0.7762, 0.9928, 0.6028], ["N", 0.2984, 0.4588, 0.9499], ["O", 0.2622, 0.312, 0.5685], ["Mg", 0.9398, 0.7329, 0.9104], ["Mg", 0.4413, 0.8477, 0.5262], ["Mg", 0.8013, 0.1184, 0.85], ["O", 0.6303, 0.1178, 0.4514], ["Mg", 0.1921, 0.8321, 0.935], ["Mg", 0.9252, 0.6578, 0.7389], ["Mg", 0.7831, 0.6171, 0.8291], ["Mg", 0.2124, 0.466, 0.4806], ["N", 0.4512, 0.4786, 0.5558], ["Hf", 0.2731, 0.8264, 0.6091], ["O", 0.1391, 0.6027, 0.4506], ["O", 0.5946, 0.7374, 0.7077], ["O", 0.242, 0.2247, 0.8901], ["Mg", 0.4782, 0.4359, 0.9421], ["Hf", 0.374, 0.2507, 0.8488], ["Mg", 0.7917, 0.9081, 0.903], ["O", 0.2953, 0.6787, 0.5763], ["Hf", 0.7444, 0.7147, 0.6585], ["O", 0.1372, 0.9087, 0.8106], ["O", 0.8933, 0.7628, 0.6892], ["O", 0.1722, 0.4576, 0.6338], ["O", 0.5356, 0.2355, 0.5418], ["Mg", 0.882, 0.1763, 0.9293], ["O", 0.8262, 0.32, 0.7377], ["Mg", 0.5845, 0.1883, 0.9228], ["O", 0.1924, 0.962, 0.8942], ["Mg", 0.4313, 0.6746, 0.6837], ["O", 0.1814, 0.5182, 0.5354], ["Mg", 0.5051, 0.6264, 0.5923], ["Mg", 0.4101, 0.4587, 0.7577], ["Mg", 0.5404, 0.2233, 0.6051], ["O", 0.128, 0.1093, 0.4509], ["Hf", 0.6349, 0.6169, 0.7502], ["Mg", 0.5641, 0.9136, 0.7299], ["N", 0.0378, 0.294, 0.9385], ["N", 0.5965, 0.6069, 0.4605], ["N", 0.3064, 0.7519, 0.4903], ["Mg", 0.1177, 0.2702, 0.5373], ["O", 0.5572, 0.6656, 0.8682], ["O", 0.6258, 0.1305, 0.9824], ["Hf", 0.2899, 0.4973, 0.5838], ["O", 0.4113, 0.904, 0.5809], ["O", 0.8068, 0.0239, 0.9478], ["Mg", 0.0439, 0.9782, 0.8641], ["Mg", 0.4223, 0.7504, 0.8954], ["O", 0.9616, 0.9782, 0.4783], ["O", 0.7721, 0.7527, 0.9276], ["N", 0.0348, 0.1773, 0.737], ["Hf", 0.4209, 0.2003, 0.7052], ["O", 0.0588, 0.1037, 0.5421], ["N", 0.776, 0.2397, 0.4961], ["O", 0.7697, 0.5366, 0.8845], ["O", 0.2462, 0.1183, 0.9664], ["N", 0.7744, 0.0074, 0.5393], ["O", 0.4302, 0.8684, 0.8498], ["O", 0.1054, 0.73, 0.6289], ["N", 0.8509, 0.3992, 0.9723], ["Mg", 0.6539, 0.1121, 0.768], ["Mg", 0.5389, 0.0054, 0.8469], ["N", 0.469, 0.1344, 0.8801], ["Mg", 0.9133, 0.4578, 0.9159], ["Mg", 0.3334, 0.9409, 0.693], ["Mg", 0.3132, 0.0705, 0.9123], ["O", 0.4086, 0.5501, 0.6401], ["Mg", 0.2289, 0.2846, 0.949], ["O", 0.9549, 0.3127, 0.5658], ["Hf", 0.6542, 0.6342, 0.9191], ["Mg", 0.0288, 0.4822, 0.8322], ["O", 0.6872, 0.8639, 0.6364], ["O", 0.0267, 0.5432, 0.7099], ["O", 0.5127, 0.981, 0.4932], ["Mg", 0.8846, 0.4407, 0.7014], ["Mg", 0.1678, 0.6898, 0.5279], ["O", 0.0172, 0.7898, 0.5313], ["Mg", 0.1016, 0.9446, 0.5163], ["O", 0.9009, 0.4169, 0.6419], ["O", 0.4247, 0.3887, 0.8137], ["Mg", 0.9764, 0.7668, 0.5891], ["O", 0.7019, 0.7417, 0.7951], ["O", 0.5569, 0.2322, 0.7409], ["O", 0.1871, 0.9485, 0.6509], ["N", 0.4259, 0.2891, 0.6505], ["O", 0.4923, 0.0326, 0.6853], ["Hf", 0.0744, 0.2726, 0.8732], ["O", 0.6417, 0.5881, 0.6319], ["O", 0.6774, 0.485, 0.8059], ["N", 0.114, 0.1821, 0.6344], ["N", 0.139, 0.6282, 0.9751], ["O", 0.0215, 0.82, 0.9528], ["Hf", 0.1961, 0.2302, 0.7621], ["N", 0.2832, 0.3534, 0.7303], ["O", 0.8178, 0.1308, 0.6451], ["O", 0.5589, 0.4741, 0.7238], ["O", 0.8663, 0.6573, 0.6155], ["O", 0.9636, 0.125, 0.8782], ["Mg", 0.9019, 0.118, 0.5171], ["O", 0.1684, 0.6502, 0.7878], ["Mg", 0.3229, 0.7063, 0.7653], ["Mg", 0.8213, 0.2741, 0.6145], ["Mg", 0.5209, 0.9291, 0.6248], ["O", 0.3181, 0.59, 0.72], ["O", 0.75, 0.4975, 0.5432], ["O", 0.5432, 0.7119, 0.5416], ["O", 0.5378, 0.995, 0.7862], ["Mg", 0.1674, 0.5253, 0.7427], ["Hf", 0.6409, 0.1032, 0.5178], ["Mg", 0.0456, 0.3415, 0.6195], ["Mg", 0.6662, 0.3556, 0.7595], ["O", 0.6104, 0.0725, 0.6092], ["N", 0.9303, 0.8339, 0.8596], ["Mg", 0.513, 0.5193, 0.8364], ["Mg", 0.6644, 0.0692, 0.6694], ["N", 0.3465, 0.8906, 0.9697], ["O", 0.3927, 0.4665, 0.4703], ["O", 0.4719, 0.2758, 0.9598], ["Mg", 0.6818, 0.639, 0.5181], ["Mg", 0.2599, 0.8642, 0.852], ["Mg", 0.0345, 0.9898, 0.7665], ["Mg", 0.1302, 0.0904, 0.6888], ["N", 0.2799, 0.0941, 0.7254], ["Mg", 0.551, 0.4404, 0.6516], ["O", 0.1601, 0.4352, 0.8699], ["Mg", 0.4359, 0.6074, 0.5085], ["Mg", 0.5411, 0.7721, 0.8183], ["O", 0.1846, 0.9278, 0.5681], ["O", 0.3961, 0.8177, 0.6549], ["O", 0.3791, 0.8558, 0.7445], ["O", 0.0009, 0.9736, 0.706], ["Mg", 0.8859, 0.1172, 0.6996], ["Hf", 0.9262, 0.2337, 0.7804], ["Mg", 0.388, 0.3274, 0.5242], ["N", 0.2497, 0.7138, 0.8887], ["N", 0.0732, 0.3029, 0.808], ["Mg", 0.8093, 0.8904, 0.8125], ["O", 0.948, 0.9278, 0.613], ["O", 0.7735, 0.7484, 0.4845], ["O", 0.0097, 0.5882, 0.8939], ["Hf", 0.0357, 0.7534, 0.8151], ["O", 0.7313, 0.2406, 0.8107], ["O", 0.9932, 0.4306, 0.4787], ["O", 0.9362, 0.602, 0.8021]]}, "definitions": "The barrier for holes is the channel's valence edge less the insulator's, and that for electrons is the insulator's conduction edge less the channel's. By our own rule, the glass's valence edge passes over one filled level for every 20 anions, which in oxides usually puts it 0.2 to 0.7 eV under the highest, and with nitrogen can put it further. Its conduction edge passes over up to as many empty levels that are spread over fewer than ten atoms.", "run_times": ["r²SCAN and HSE06 on the channel's crystal in our DFT code (8 atoms): 44 s on 16 vCPUs (Intel Xeon).", "melt, quench and vibrations of the glass with PET-MAD, 6 runs (125 atoms): 2,542 to 2,784 s each on 4 vCPUs (AMD EPYC).", "r²SCAN relaxation of the glass in our DFT code, 6 runs (125 atoms): 129 to 485 s each on 16 vCPUs (AMD EPYC).", "levels of the glass in our DFT code, once with HSE06 and twice with dielectric-dependent PBE0, 6 runs (125 atoms): 447 to 777 s each on 16 vCPUs (AMD EPYC, Intel Xeon).", "melt and quench of the insulator on the channel with PET-MAD, 10 runs (259 atoms): 1,091 to 1,619 s each on 16 vCPUs (AMD EPYC).", "r²SCAN relaxation of the stack in our DFT code, 10 runs (259 atoms): 233 to 690 s each on 16 vCPUs (AMD EPYC, Intel Xeon)."]}